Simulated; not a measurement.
{"formula": "GeAs4Te7", "space_group": "P-3m1", "property": "lattice thermal conductivity", "of": {"temperature_K": 300}, "method": {"name": "harmonic phonons by finite displacements in r²SCAN+rVV10", "program": "Our DFT code for the forces and phonopy 4.13 for the interpolation, with our own scripts for the force constants and sums", "known_error": "In our tests of r²SCAN, 11 of 136 crystals with a measured structure had an imaginary mode, and in 7 crystals whose lowest mode was at 20i to 73i cm⁻¹, VASP's lay within 9 cm⁻¹ of it."}, "notes": ["The values leave out spin–orbit coupling.", "The remaining notes are on the crystal's structure and ground state.", "The ground state's two gaps alone don't show whether spin–orbit coupling has inverted the bands.", "With spin–orbit coupling a gap in r²SCAN+rVV10 is usually too narrow, unless the bands are inverted, so it needn't be nearer the real one than the gap without."], "caution": "Some of these results are doubtful; see the notes after them.", "values": {"conductivity_W_per_m_K": null}, "structure": {"cell": {"a": 4.076, "c": 23.176}, "sites": [["Ge", "1a", 0, 0, 0], ["As", "2d", "1/3", "2/3", 0.1556], ["As", "2d", "1/3", "2/3", 0.421], ["Te", "1b", 0, 0, 0.5], ["Te", "2c", 0, 0, 0.223], ["Te", "2d", "1/3", "2/3", 0.6472], ["Te", "2d", "1/3", "2/3", 0.9247]], "relaxed_in": "r²SCAN+rVV10", "starting_structure": "a calculated one from the Materials Project"}, "ground_state": {"method": "r²SCAN+rVV10", "program": "our DFT code", "energy_above_hull_meV_per_atom": 21, "magnetic_order": "none"}, "notes_on_the_results": {"notes": ["No conductivity was calculated, since the Boltzmann equation needs every phonon to be real.", "There are imaginary modes at 4 of the 4 wavevectors that were calculated. The lowest calculated mode is 57i cm⁻¹ at Γ. It has 55% of its kinetic energy on As, 29% on Te and 16% on Ge, and moves the atoms mostly perpendicular to c. As moves furthest. So the crystal would distort at 0 K, unless zero-point motion prevents it. Heat can make such a structure stable, which harmonic phonons can't show.", "The remaining notes are on the crystal's structure and ground state.", "In r²SCAN+rVV10, a gap as narrow as this crystal's is often half the real one, or less."]}, "run_times": {"this_property": ["Our DFT code, r²SCAN+rVV10 single point (12 atoms, 200 k-points): 17 s on 4 vCPUs (AMD EPYC).", "Our DFT code, r²SCAN+rVV10 single point, 47 runs: from 14 s (12 atoms, 200 k-points) to 97 s (24 atoms, 100 k-points) on 16 vCPUs, summing to 35 min.", "Our DFT code, r²SCAN DFPT permittivity and Born charges with their ground state (12 atoms, 144 k-points, 972-point k-mesh for the density and further k-points of its own for the field's response): 2.5 min on 16 vCPUs (AMD EPYC).", "phonopy, phonon spectrum and thermal properties from given force constants (12 atoms): 2 s on 4 vCPUs (AMD EPYC).", "phonopy, phonon density of states from given force constants (12 atoms): 2 s on 4 vCPUs (AMD EPYC).", "Together these used 10 vCPU-hours."]}}